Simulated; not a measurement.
{"material": "amorphous Sb₄₉Te₃₂S₁₉", "nominal_atomic_percent": {"S": 19.0, "Sb": 49.0, "Te": 32.0}, "how_its_cells_were_made": "A learned potential (a NEP) cooled 6 melts of about 100 atoms (starting temperature 1200 K) at 0.7 to 2.1 K/ps, under 0.3 GPa, and another, PET-MAD, annealed them. VASP, in r²SCAN+rVV10 without spin, then relaxed each glass's atoms and volume at 0 K. The melts were cooled under a load, which was chosen to bring six trial glasses near their measured densities. So fast a quench leaves more disorder than a real glass has, and the composition may really crystallise or unmix.", "cells": 6, "density": {"method": "The volume that VASP's r²SCAN+rVV10 gave after the learned potential's quench.", "known_error": "It was about 4% under the measured density in 32 chalcogenide glasses and films.", "g_per_cm3": 5.48}, "thermal_conductivity": {"method": "Calculated by the harmonic theory of Allen and Feldman, in r²SCAN+rVV10 without spin, by our plane-wave PAW DFT code. That relaxed each cell's atoms again at its volume, to 0.003 eV/Å, and found its force constants by perturbation theory, at 300 eV and Γ. They were interpolated to 4×4×4 wavevectors, with the long-ranged forces of the Born charges. Those forces are left out in cells 2, 4 and 5, and the levels there are smeared by 0.05 eV. A mode's diffusivity sums its couplings to the others by the heat flux, and we gave that sum's delta function a Gaussian's standard deviation of 0.31 to 0.33 meV, which is four spacings of the lower half of the modes. The modes have Bose–Einstein statistics, and the structure is frozen at every temperature. Anharmonicity, the long free paths of sound waves, any electrons' heat and a film's interfaces are left out.", "known_error": "It usually reads low, and it failed its check on changes. For about 35 chalcogenide glasses and films at room temperature, it gave a median of about 0.75 of the measured value, and 0.6 to 1.15 for eight in ten. Most bulk selenides read about 0.7, as did Ge₂Sb₂Te₅, the best-measured film, while one laboratory's films and two Te-rich glasses mostly read high. It followed the changes among bulk Ge–Ga–Se glasses, but among like tellurides it did worse than assuming none. Other temperatures are unchecked, and many such glasses soften or crystallise below 600 K.", "numerical_tests": "In tests on about ten chalcogenide cells, another k-point moved the value at 300 K by up to 4%, and the recommended 500 eV by about 1% at most. Leaving out the Born charges' forces lowered it by 2 to 6%. VASP's force constants, with our own sum, gave 7% more in one cell. Twice the atoms moved GeSe₂'s by −1 ± 3%.", "at_300_k_w_per_m_k": 0.162, "its_standard_error_over_the_cells": 0.007, "by_cell_at_300_k_w_per_m_k": {"1": 0.173, "2": 0.142, "3": 0.182, "4": 0.172, "5": 0.155, "6": 0.148}, "thermal_diffusivity_at_300_k_mm2_per_s": 0.131, "by_temperature_w_per_m_k": {"100 K": 0.149, "150 K": 0.157, "200 K": 0.16, "250 K": 0.161, "300 K": 0.162, "400 K": 0.163, "500 K": 0.163, "600 K": 0.163}, "notes_on_the_results": {"cautions": ["Cell 2: Its response to a field was very uneven, or off by over 10% by the program's estimate, so it was run again without the field."]}}, "minimum_thermal_conductivity": {"method": "Cahill and Pohl's formula, for comparison, with the speeds of sound from Voigt's averages of VASP's r²SCAN+rVV10 elastic constants. For those a learned potential proposed how the ions follow a strain.", "known_error": "It reads high. For about 35 chalcogenides, the value at 300 K was a median 1.3 times the measured one, and 1.1 to 2.1 for eight in ten. Such cells' Young's moduli average about 14% under the measured ones, so the speeds are probably a little low.", "longitudinal_and_transverse_speeds_km_per_s": [2.37, 1.27], "at_300_k_w_per_m_k": 0.27, "at_high_temperature_w_per_m_k": 0.27}, "thermodynamics": {"method": "Our harmonic sums over the same r²SCAN+rVV10 modes of our DFT code, at constant volume.", "known_error": "They weren't checked against measurements. They leave out anharmonicity, expansion, the glass transition and the configurational entropy.", "heat_capacity_j_per_g_k": {"100 K": 0.182, "150 K": 0.206, "200 K": 0.217, "250 K": 0.223, "300 K": 0.226, "400 K": 0.229, "500 K": 0.231, "600 K": 0.232}, "vibrational_entropy_at_300_k_j_per_k_and_mole_of_atoms": 46.2, "zero_point_energy_mev_per_atom": 21.4}, "vibrations": {"method": "Our sums over the same harmonic r²SCAN+rVV10 modes and Allen–Feldman diffusivities of our DFT code, with the cells pooled. A participation ratio is 1 where all atoms share a mode's energy equally.", "known_error": "They weren't checked against measurements. In four cells of various glasses, VASP's wavenumbers agreed within about 5 cm⁻¹ (root mean square). So small a cell describes the lowest band poorly, and overstates a localised mode's participation ratio.", "columns": ["per cent of the modes", "their mean diffusivity in mm²/s", "per cent of the conductivity at 300 K", "their mean participation ratio at Γ", "per cent of the infrared intensity at Γ, by the Born charges of cells 1, 3 and 6"], "by_wavenumber_per_cm": {"0 to 20": [3.0, 0.509, 11.9, 0.42, 0.4], "20 to 40": [10.8, 0.293, 25.0, 0.46, 3.3], "40 to 60": [14.8, 0.2, 23.4, 0.46, 5.2], "60 to 80": [13.3, 0.145, 15.2, 0.41, 7.2], "80 to 100": [9.0, 0.104, 7.3, 0.32, 11.2], "100 to 120": [7.2, 0.079, 4.4, 0.23, 9.4], "120 to 140": [8.6, 0.066, 4.3, 0.24, 9.8], "140 to 160": [12.2, 0.054, 5.0, 0.26, 8.1], "160 to 180": [7.9, 0.03, 1.8, 0.15, 4.3], "180 to 200": [0.8, 0.012, 0.1, 0.04, 1.9], "200 to 220": [0.8, 0.009, 0.1, 0.02, 2.8], "220 to 240": [0.9, 0.017, 0.1, 0.03, 4.9], "240 to 260": [1.5, 0.034, 0.4, 0.04, 7.5], "260 to 280": [2.8, 0.019, 0.4, 0.05, 9.7], "280 to 300": [2.7, 0.016, 0.3, 0.04, 7.9], "300 to 320": [2.4, 0.017, 0.3, 0.05, 4.7], "320 to 340": [1.1, 0.004, 0.0, 0.03, 1.5], "340 to 360": [0.1, 0.0, 0.0, 0.02, 0.0]}}, "dielectric_response": {"method": "Perturbation theory in r²SCAN+rVV10 by our DFT code, on one shifted k-point, with the ions' part from the harmonic modes at Γ. One soft mode can dominate that part in a cell, so these are medians over cells 1, 3 and 6.", "known_error": "These weren't checked against measurements, and defect levels in a quenched cell's gap can inflate them. In 99 chalcogenide cells the electronic constant was a median 6% above that of a method in VASP, and the static one 9%. In cells 1, 3 and 6, the program warned that the k-points may be too few for this response.", "electronic_dielectric_constant": 17.9, "static_dielectric_constant": 49.8, "mean_born_charges_e": {"S": -2.79, "Sb": 2.73, "Te": -2.51}}, "notes_on_the_results": {"remarks": ["2 of the 6 melts showed Bragg peaks at first, and ended amorphous only when cooled again, faster."]}, "run_times": ["r²SCAN+rVV10 relaxation, perturbation theory with a field and Allen–Feldman sums in our DFT code, 4 runs (98 to 102 atoms): 908 to 2,959 s each on 16 vCPUs (AMD EPYC).", "r²SCAN+rVV10 relaxation, perturbation theory and Allen–Feldman sums in our DFT code, 3 runs (98 to 102 atoms): 900 to 2,493 s each on 16 vCPUs (AMD EPYC)."]}